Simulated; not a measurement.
{"formula": "C10H4I2", "space_group": "P2_1/c", "property": "Bader charges", "method": {"name": "r²SCAN+rVV10, with Bader's analysis of an all-electron density by linearised augmented plane waves (LAPW), on the structure that was relaxed by PAW", "program": "dft", "known_error": "We give no figure for the error by LAPW, which is used since the crystal has a C–C bond under 1.3 Å. How the electrons of a short C–C bond, triple or double, are divided between its two carbons is sensitive to the method and the basis, so those carbons' own charges are less sure than an element's mean."}, "notes": ["Sites are numbered by element in the order of the structure's list, and are given only where an element's atoms differ by 0.05 e or more.", "A Bader charge is not an oxidation state: in a salt it's usually smaller, and in an alloy it also counts how the atoms share the space.", "Our own script averages the atoms' charges, and gives any maximum of the density on a bond between two like atoms of a non-metal or metalloid to those atoms.", "The values leave out spin–orbit coupling.", "The remaining notes are on the crystal's structure and ground state.", "In a crystal of molecules, the gap in r²SCAN+rVV10 was typically 35 to 45% narrower than by G₀W₀ in our tests."], "values": {"mean_charges_e": {"C": -0.1, "H": 0.05, "I": 0.4}, "charges_of_unlike_sites_e": {"C1": 0.08, "C2": -0.32, "C3": -0.27, "C4": 0.0, "C5": 0.01}, "mean_basin_volumes_Å3": {"C": 12.8, "H": 7.2, "I": 42.0}}, "structure": {"cell": {"a": 4.124, "b": 16.77, "c": 7.827, "beta": 116.46}, "sites": [["C", "4e", 0.0067, 0.049, 0.1467], ["C", "4e", 0.0099, 0.0993, 0.2928], ["C", "4e", 0.0073, 0.1438, 0.4148], ["C", "4e", 0.239, 0.5639, 0.5444], ["C", "4e", 0.2458, 0.5157, 0.6891], ["H", "4e", 0.4279, 0.613, 0.5773], ["H", "4e", 0.4386, 0.5276, 0.8357], ["I", "4e", 0.0086, 0.2216, 0.606]], "relaxed_in": "r²SCAN+rVV10", "starting_structure": "a measured one from the Crystallography Open Database"}, "ground_state": {"method": "r²SCAN+rVV10", "program": "dft", "energy_above_hull_meV_per_atom": 493, "magnetic_order": "none"}, "run_times": {"this_property": ["r²SCAN+rVV10 all-electron LAPW single point with Bader charges (32 atoms, 96 k-points): 10 min on 16 vCPUs (Intel Xeon)."]}}